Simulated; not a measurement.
{"formula": "K2ZrI2Cl4", "space_group": "I4/mmm", "property": "band gap", "method": {"name": "HSE06, without phonons or spin–orbit coupling, but for the values that name the coupling", "program": "dft", "known_error": "In our tests on 150 semiconductors to which it gave 1 to 4 eV, HSE06 missed the measured gap by 0.3 eV on average, and was up to about 1 eV too narrow in ionic ones."}, "notes": ["The change that spin–orbit coupling makes to the gap is from HSE06 made self-consistent with it.", "In our tests on 16 gaps under 4 eV, HSE06 with the coupling was 0.2 eV narrower than measured on average, and it can be 1 eV narrower in an ionic crystal."], "values": {"band_gap_eV": 3.64, "gap_type": "direct", "valence_top_at": "Γ", "conduction_bottom_at": "Γ", "least_direct_gap_eV": 3.64, "band_gap_with_spin_orbit_eV": 3.4, "least_direct_gap_with_spin_orbit_eV": 3.4}, "structure": {"cell": {"a": 7.238, "c": 11.102}, "sites": [["K", "4d", 0, 0.5, 0.25], ["Zr", "2a", 0, 0, 0], ["I", "4e", 0, 0, 0.2606], ["Cl", "8h", 0.2394, 0.2394, 0]], "relaxed_in": "r²SCAN+rVV10", "starting_structure": "a calculated one from the Alexandria database"}, "ground_state": {"method": "r²SCAN+rVV10", "program": "dft", "energy_above_hull_meV_per_atom": 34, "band_gap_eV": 2.95, "band_gap_with_spin_orbit_eV": 2.73, "magnetic_order": "none"}, "run_times": {"this_property": ["HSE06 single point with band energies (9 atoms, 32 k-points, bands at 2 k-points): 7 s on 16 vCPUs (AMD EPYC).", "HSE06 single point (9 atoms, 16 k-points): 8 s on 16 vCPUs (Intel Xeon).", "HSE06+SOC single point (9 atoms, 16 k-points): 43 s on 16 vCPUs (Intel Xeon).", "Together these used 15 vCPU-minutes."]}}